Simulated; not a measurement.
{"formula": "MoBrCl3", "space_group": "P-1", "property": "effective masses", "method": {"name": "r²SCAN+U+rVV10 without spin–orbit coupling or phonons, as the bare bands' conductivity masses, averaged over each edge's carriers at 300 K", "program": "The DFT code and BoltzTraP2 26.3.1"}, "notes": ["A carrier's mass is the harmonic mean over directions.", "The distance to the next band is the least at one k-point, among the states within 0.1 eV of the edge.", "The moments are held in their order, which a real crystal may have lost at 300 K. Another order, even of nearly the same energy, can halve or double a heavy mass.", "Values are capped at 50 mₑ. A heavier mass is only rough, and the interpolation's noise can make it far too light.", "These masses can depend strongly on the U, and with the same U two codes differed by a quarter in one of our tests. Real carriers in such a crystal may hop as small polarons, which are left out.", "The remaining notes are on the crystal's structure and ground state.", "r²SCAN+U+rVV10 can choose the wrong magnetic order, or give one to a crystal that really has none.", "With a U, an order of the d orbitals can distort a crystal far more than it really does."], "caution": "Some of these results are doubtful; see the notes after them.", "structure": {"cell": {"a": 6.84, "b": 6.981, "c": 6.987, "alpha": 103.51, "beta": 115.74, "gamma": 108.01}, "sites": [["Mo", "2i", 0.2428, 0.0009, 0.2434], ["Br", "2i", 0.4777, 0.1884, 0.7016], ["Cl", "2i", 0.0188, 0.8197, 0.8053], ["Cl", "2i", 0.0362, 0.3, 0.7696], ["Cl", "2i", 0.4679, 0.7028, 0.739]], "relaxed_in": "r²SCAN+U+rVV10 (U = 2.7 eV on Mo)", "starting_structure": "a calculated one, made by putting other elements into a structure from the Materials Project or the Crystallography Open Database and relaxing it with the learned potential PET-OMat"}, "values": {"electron_mass_mₑ": 4.5, "electron_masses_by_direction_mₑ": {"along a": 1.6, "at 19° from [01−1]": 40, "at 12° from the normal to the ab plane": "over 50"}, "electron_density_of_states_mass_mₑ": 7.4, "effective_density_of_conduction_states_at_300_K_per_cm3": 5e+20, "distance_to_the_next_conduction_band_of_its_spin_eV": 0.08, "hole_mass_mₑ": 6.0, "hole_masses_by_direction_mₑ": {"at 12° from [111]": 2.9, "at 4° from [11−1]": 7.3, "at 9° from [1−10]": 39}, "hole_density_of_states_mass_mₑ": 6.2, "effective_density_of_valence_states_at_300_K_per_cm3": 3.8e+20, "distance_to_the_next_valence_band_of_its_spin_eV": 0.1}, "ground_state": {"method": "r²SCAN+U+rVV10", "program": "dft", "energy_above_hull_meV_per_atom": 125, "magnetic_order": "antiferromagnetic"}, "notes_on_the_results": {"notes": ["Electrons: 1.56 mₑ along a, 40.1 at 19° from [01−1] and 250 at 12° from the normal to the ab plane, with a harmonic mean of 4.48. Their density-of-states mass, with all bands and valleys, is 7.37 mₑ. At the edge's own wavevector, the next band of its spin lies 0.14 eV higher. Among the states within 0.1 eV of the edge, that vertical distance falls to about 0.08 eV.", "The magnetic cell is twice as large as the crystal's primitive cell. That folds the bands, so the next band can be the same one, brought from another wavevector.", "The remaining notes are on the crystal's structure and ground state.", "The crystal's relaxation began in space group C2/m with 10 atoms in the primitive cell, and didn't keep that symmetry.", "A U works against bonds between atoms of Mo or W, and favours moments in their place. In this crystal, atoms of Mo or W have moments, and their polyhedra share edges or faces. Not all such neighbours really bond. But if these do, their moments, their couplings and the gap may be false, and a form with shorter bonds may be more stable.", "The gap in r²SCAN+U+rVV10 may be too narrow, but a U on Mo or W can also open a gap in a crystal that is really a metal."], "on_the_method": {"known_error": "We have no test on magnets or on bands as narrow as its electrons' and holes', whose masses depend strongly on the functional and the U, and whose real carriers often hop as small polarons."}}, "run_times": {"this_property": ["r²SCAN+U+rVV10 single point with band energies, 6 runs (20 atoms, 90 k-points, spin-polarised): from 24 s (bands at 21 k-points) to 2.7 min (bands at 320 k-points) on 16 vCPUs, summing to 8.7 min.", "BoltzTraP2, band interpolation and Boltzmann transport (20 atoms, 8 bands, 336 irreducible k-points): 10 s on 4 vCPUs (Intel Xeon).", "Together these used 2.3 vCPU-hours."]}}